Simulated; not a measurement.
{"formula": "LaYTe3", "space_group": "Cmcm", "property": "band gap", "method": {"name": "HSE06, without phonons or spin–orbit coupling, but for the values that name the coupling", "program": "dft"}, "notes": ["HSE06's band edges were sought on its k-mesh, at points where the ground state's bands lie at or near their edges, and where its own levels pointed to a narrower gap. So a place that symmetry doesn't fix is usually taken from those bands, and is only rough.", "The change that spin–orbit coupling makes to the gap is from HSE06 made self-consistent with it.", "In our tests on 16 gaps under 4 eV, HSE06 with the coupling was 0.2 eV narrower than measured on average, and it can be 1 eV narrower in an ionic crystal.", "Coordinates of k are in the reciprocal axes of the conventional cell."], "structure": {"cell": {"a": 4.362, "b": 14.216, "c": 10.85}, "sites": [["La", "4c", 0, 0.25, 0.25], ["Y", "4a", 0, 0, 0], ["Te", "4c", 0, 0.9134, 0.25], ["Te", "8f", 0, 0.3549, 0.562]], "relaxed_in": "r²SCAN+rVV10", "starting_structure": "a calculated one from the Alexandria database"}, "values": {"band_gap_eV": 0.57, "gap_type": "indirect", "valence_top_at": "Γ", "conduction_bottom_at": "zone-boundary point k = (0, 1, 0)", "least_direct_gap_eV": 1.06, "least_direct_gap_at": "near k = (0, 0.5, 0)", "band_gap_with_spin_orbit_eV": 0.37, "least_direct_gap_with_spin_orbit_eV": 0.93}, "ground_state": {"method": "r²SCAN+rVV10", "program": "dft", "energy_above_hull_meV_per_atom": 5, "band_gap_eV": 0.31, "band_gap_with_spin_orbit_eV": 0.14, "magnetic_order": "none"}, "notes_on_the_results": {"on_the_method": {"known_error": "In our tests on 27 semiconductors to which it gave under 1 eV, HSE06 missed the measured gap by 0.2 eV on average."}}, "run_times": {"this_property": ["HSE06 single point with band energies, 2 runs (10 atoms, bands at 1 k-point): 19 s (12 k-points) and 31 s (48 k-points) on 16 vCPUs (AMD EPYC).", "HSE06+SOC single point with band energies (10 atoms, 12 k-points, bands at 1 k-point): 1.7 min on 16 vCPUs (AMD EPYC).", "Together these used 41 vCPU-minutes."]}}